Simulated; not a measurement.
{"formula": "Sc2Pt9Ga", "space_group": "P4/mmm", "property": "orbital make-up of the electronic states", "method": {"name": "r²SCAN, with Löwdin's projections of the states", "program": "our DFT code", "known_error": "In our tests on 61 crystals, our DFT code and VASP agreed within 0.05 eV on a centre and 1 point on a share nine times in ten, but another choice of orbitals often changes a share by 10 to 60% of itself, and typically moves a centre by 0.1 eV, or by 0.3 for an early metal's d and 0.7 for a metal's p."}, "notes": ["Our DFT code projects the states on free atoms' orbitals, made orthogonal by Löwdin's method, and our own script averages over energy, so counts and shares are approximate.", "A shell's centre is the mean energy of the middle 80% of its filled states, over all its element's atoms, and its marks are the means around their 10% and 90% points. Its count includes its share of the bonds, so a formally empty shell has one too.", "Energies are from the Fermi level, and states are counted down to −12 eV, or −17 for Sc 3d, Ga 4s and Ga 4p. A shell may have gaps between its marks, so its centre is a mean and needn't be a level. Weight in a distant band can pull a mark far out, and the centre too.", "Densities of states are of both spins, and are converged to about 5%, except beside narrow peaks and in dips. Those at the Fermi level are averaged over about 0.1 eV, so beside a steep edge they take in its tail.", "The rest of the states lies in shells that aren't named, such as most elements' outer s, or in no orbital, as between the atoms. Most metals' empty p shells aren't projected on, so their neighbours' counts and shares take in part of that weight.", "The d shell of Sc is wide enough to take in part of the neighbours' states, so its weight in the filled states and at the Fermi level can be too high.", "These states are calculated without spin–orbit coupling, which would split Pt 5d."], "values": {"filled_shells": {"Sc 3d": {"electrons_per_atom": 1.8, "centre_eV": -3.12, "lower_mark_eV": -5.9, "upper_mark_eV": -0.6}, "Pt 5d": {"electrons_per_atom": 8.9, "centre_eV": -3.42, "lower_mark_eV": -5.7, "upper_mark_eV": -1.1}, "Ga 4s": {"electrons_per_atom": 1.3, "centre_eV": -6.66, "lower_mark_eV": -9.7, "upper_mark_eV": -0.9}, "Ga 4p": {"electrons_per_atom": 2.1, "centre_eV": -4.92, "lower_mark_eV": -7.6, "upper_mark_eV": -1.3}}, "states_at_the_fermi_level_per_eV_per_atom": 0.67, "mean_states_per_eV_per_atom_in_ranges_from_the_fermi_level": {"−1.5 to 0 eV": 0.78, "−0.3 to 0 eV": 0.74, "0 to 0.3 eV": 0.52, "0 to 1.5 eV": 0.21}, "shares_at_the_fermi_level_percent": {"Pt 5d": 87, "Sc 3d": 4, "Ga 4p": 1, "the rest": 8}, "states_at_the_fermi_level_per_eV_per_atom_of_its_element": {"Sc 3d": 0.15, "Pt 5d": 0.78, "Ga 4s": 0.037, "Ga 4p": 0.064}}, "structure": {"cell": {"a": 3.96, "c": 11.839}, "sites": [["Sc", "2g", 0, 0, 0.3308], ["Pt", "1c", 0.5, 0.5, 0], ["Pt", "2e", 0, 0.5, 0.5], ["Pt", "2h", 0.5, 0.5, 0.3305], ["Pt", "4i", 0, 0.5, 0.1624], ["Ga", "1a", 0, 0, 0]], "relaxed_in": "r²SCAN", "starting_structure": "a calculated one from the Alexandria database"}, "ground_state": {"method": "r²SCAN", "program": "our DFT code", "energy_above_hull_meV_per_atom": 2, "magnetic_order": "none"}, "notes_on_the_results": {"notes": ["Within 1.5 eV of the Fermi level the density of states, per eV and atom and averaged over about 0.1 eV, is highest (1.03) at the lower end of that range. Within 1.5 eV of the Fermi level it is lowest (0.076) at +1.10 eV."]}, "run_times": {"this_property": ["Our DFT code, r²SCAN single point with density of states (12 atoms, 243 k-points, 1,734-point k-mesh for the density of states): 15 s on 16 vCPUs (AMD EPYC)."]}}